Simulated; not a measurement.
{"formula": "CeNbO4", "space_group": "C2/c", "property": "band gap and magnetic moments under pressure", "method": {"name": "r²SCAN+U (U = 1 eV on Ce), from cells of slightly less and more volume with the shape and atoms relaxed, at 0 K", "program": "dft", "known_error": "In our tests of r²SCAN on nine mostly stiff crystals without moments, the gap's dE/d ln V was on average 1.0 eV from the measured one and its dE/dP 7 meV per GPa, though a soft crystal's error per GPa can be many times that, and those tests say nothing of a magnet's slopes."}, "notes": ["The remaining notes are on the crystal's structure and ground state.", "In our tests on UO₂, CeO₂ and CeF₃, the gap in r²SCAN+U was about 1 to 3 eV too narrow (against the measured gaps in Chen and Kaltsoyannis, J. Phys. Chem. C 126, 11426, 2022; Lukens et al., Chemical Science, 2023; and Itoh et al., Journal of Luminescence, 2009).", "r²SCAN+U can choose the wrong magnetic order, or give one to a crystal that really has none."], "caution": "The crystal's structure or ground state is in some doubt; see the notes after the results.", "structure": {"cell": {"a": 7.322, "b": 11.452, "c": 5.206, "beta": 131.24}, "sites": [["Ce", "4e", 0, 0.1292, 0.25], ["Nb", "4e", 0, 0.6055, 0.25], ["O", "8f", 0.1519, 0.2946, 0.6617], ["O", "8f", 0.2388, 0.4666, 0.1856]], "relaxed_in": "r²SCAN+U (U = 1 eV on Ce)", "starting_structure": "a measured one from the Crystallography Open Database"}, "values": {"gap_slope_with_pressure_meV_per_GPa": -78.6, "gap_slope_with_log_volume_eV": 8.49, "least_direct_gap_slope_with_log_volume_eV": 8.63, "log_moment_slope_with_log_volume": 0.02, "hydrostatic_bulk_modulus_GPa": 108}, "ground_state": {"method": "r²SCAN+U", "program": "dft", "energy_above_hull_meV_per_atom": 0, "band_gap_eV": 1.3, "magnetic_order": "ferromagnetic", "kind_of_order_is_decided_in_this_method": false}, "notes_on_the_results": {"notes": ["With 2% less and more volume (steps of 0.02 in ln V), and the shape and atoms relaxed, in the same magnetic order, the pressure changes by +2.42 and −1.90 GPa, which is a bulk modulus of 108 GPa. Each 1% of volume changes a by 0.55%, b by 0.48% and c by 0.45%, and the angles too.", "The r²SCAN+U gap changes by −164 meV when squeezed and by +176 meV when stretched, so dE/d ln V is 8.49 eV and dE/dP is −78.6 meV per GPa.", "The least direct gap changes by −167 meV when squeezed and by +178 meV when stretched, so its dE/d ln V is 8.63 eV and its dE/dP is −79.9 meV per GPa.", "The integral of the spin density's size, which is 0.18 μB per atom, changes by −0.05% when squeezed and by +0.03% when stretched, so d ln m/d ln V is 0.02. The net moment doesn't change.", "The remaining notes are on the crystal's structure and ground state.", "The magnetic order is undecided, since the lowest states are too close to rank with confidence.", "The gap depends on the order: in r²SCAN+U and on the same k-points, another state, with opposed spins and no net moment, has a gap that is 0.08 eV wider."]}, "run_times": {"this_property": ["r²SCAN+U relaxation in a fixed cell, 9 runs (12 atoms, 224 k-points, spin-polarised): from 88 s (3 steps) to 3.4 min (8 steps) on 16 vCPUs (AMD EPYC), summing to 24 min.", "r²SCAN+U single point with band energies, 3 runs (12 atoms, 224 k-points, bands at 70 k-points, spin-polarised): 34 to 45 s each on 16 vCPUs (AMD EPYC), summing to 2.0 min.", "Together these used 7.1 vCPU-hours."]}}